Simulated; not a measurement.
{"formula": "BaPtS3", "space_group": "P6_3/mmc", "property": "spin–orbit splittings at the band edges", "method": {"name": "r²SCAN with spin–orbit coupling", "program": "dft", "known_error": "In our tests on 11 semiconductors with no atom heavier than tellurium, r²SCAN's split-off energies were typically 5% under the measured ones (in Carrier and Wei, arXiv:cond-mat/0403409), while its gaps are usually too narrow, and its spin splittings have had only one test against measurement (Sakano et al., arXiv:1205.3005)."}, "notes": ["The bands, and so the gap, were made self-consistent with spin–orbit coupling, with no atom moved.", "The crystal has an inversion, which with time reversal keeps every level twofold, so no band's spins are split.", "Coordinates of k are in the reciprocal axes of the conventional cell."], "structure": {"cell": {"a": 6.68, "c": 6.171}, "sites": [["Ba", "2c", "1/3", "2/3", 0.25], ["Pt", "2a", 0, 0, 0], ["S", "6h", 0.8412, 0.6824, 0.25]], "relaxed_in": "r²SCAN", "starting_structure": "a calculated one from the Open Quantum Materials Database"}, "values": {"r²SCAN_gap_without_the_coupling_eV": 0.93, "r²SCAN_gap_with_the_coupling_eV": 0.97, "valence_top_at": "Γ", "conduction_bottom_at": "near k = (0.5, 0, 0.35)", "valence_spin_splitting_meV": 0, "valence_spin_splitting_coefficient_α_eV_Å": 0, "conduction_spin_splitting_meV": 0, "conduction_spin_splitting_coefficient_α_eV_Å": 0}, "ground_state": {"method": "r²SCAN", "program": "dft", "energy_above_hull_meV_per_atom": 63, "magnetic_order": "none"}, "notes_on_the_results": {"notes": ["Without the coupling, neither edge is a threefold level that lies clear of the other bands, so no split-off energy is given.", "The remaining notes are on the crystal's structure and ground state.", "At its size, the gap in r²SCAN is typically 20 to 40% too narrow, by our tests, and can be under half the real one."]}, "run_times": {"this_property": ["r²SCAN+SOC single point with band energies (10 atoms, 80 k-points, with a search for the band edges over many further k-points): 9 s on 16 vCPUs (AMD EPYC)."]}}